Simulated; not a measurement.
{"series": "one dangling bond's passivants (at H165, a dangling bond on Ga, backed by three N) in a stack of HfO₂ on GaN(0001), by the passivant", "what_changes": "the passivant", "about": "These values are gathered from the members' own records, and the series may have further members that aren't given here. A pair of members is compared in the methods that have both. The methods disagree on it if two put it in opposite orders, each by more than any stated margin, and it's otherwise too close to tell if one is within that margin. Signs are counted likewise. A percentage is null where the mean size is within the margin. Agreement between methods doesn't show that they're right.", "quantities": [{"quantity": "the binding energy against the free atoms or radicals, in eV, with the Fermi level at mid-gap in GaN", "methods_and_checks": ["Plane-wave PAW DFT, with waves that fade out about a cutoff of 510 eV and end at 561, the one k-point (¼, ¼, ¼) and 0.01 eV of Gaussian smearing. The meta-GGA r²SCAN and the screened hybrid HSE06 each relaxed all the atoms, at a fixed lattice. The learned potential PET-MAD proposed the forms. Each defect is in its lowest held charge, and a group such as OH is whole unless a note says otherwise. A layer's band edges are calculated apart, in the same functional on a k-mesh, and lined up by the potential at its inner atoms. They are the bulk material's, and lack a thin layer's confinement, though a monolayer's are those of the lone sheet. A crystal's have r²SCAN's shift from spin–orbit coupling, which nothing else has, and a glass's lie in the tails of its bands. Against 10 measured activation energies of H₂'s reaction with dangling bonds and of the H's loss, with zero-point terms, HSE06 was 0.35 eV off on average (16% of their size). That missed our marks, but beat predicting no change between like cases. The others' mean misses were: HISS 0.36 eV (17%), r²SCAN 0.39 eV (18%). At the Si and Ge of a channel, its barriers counted from H₂ in the gas were on average 0.33 eV too low (21%), and its energies to free an H atom 0.48 eV too high (18%). Some of the measured barriers count from H₂ dissolved in the oxide, which could move that first error by 0.1 eV (6%) either way. Those are all in Si, SiGe, SiC or SiO₂, and no other material's, passivant's or step's energy was checked. r²SCAN's anharmonic X–H stretches were on average 2.6% from 12 measured ones, some of them on free surfaces. That failed our check, as it did no better between like cases than predicting no change. Against 10 measured levels of dangling bonds at Si and SiC under SiO₂, HSE06 was 0.58 eV off on average (28% of the gap). That failed our check, as it did no better between like cases than predicting no change. On Si its +1/0 levels were on average 0.31 eV too low (28%), and its 0/−1 levels 0.13 eV too high (12%). On SiC those of a C adatom over a second-layer C, which may not be the measured centre, were 2.01 eV too high (62%). On the hollow site, which was tried afterwards, its +1/0 level was 0.43 eV too low (13%), and its 0/−1 level 0.92 eV too high (28%). Against 46 measured levels of main-group defects in bulk crystals, placed in the middle of such stacks' channels, HSE06 gave a value for 43, and was 0.13 eV off on average (7% of the gap). That missed our marks, but beat predicting no change between like cases. Against 24 measured levels of transition metals placed likewise, HSE06 was 0.18 eV off on average (13% of the gap). That passed our check. Against 9 measured levels in insulators, which are less surely assigned, HSE06 gave a value for 7, and was 0.54 eV off on average (8% of the insulator's calculated gap), mostly too low. That missed our marks, but beat predicting no change between like cases. Against 36 measured valence offsets at insulators, HSE06 was 0.73 eV off on average (36% of their size), mostly too low. That missed our marks, but beat predicting no change between like cases. HSE06's isotropic hyperfine couplings were a median of 22% from 9 measured ones. That missed our marks, but beat predicting no change between like cases. For HfO₂ on GaN(0001), the HSE06 barrier for holes from GaN into amorphous HfO₂, at its (0001) face, is 0.45 eV (75%) over the median of 5 laboratories' measurements, which span 1.1 eV. For HfO₂ on GaN(0001), the HSE06 barrier for holes from GaN into amorphous HfO₂, at its (000-1) face, is 0.71 eV (51%) under one laboratory's measurement."], "members": [{"member": "F", "note": "At mid-gap HSE06 has the charge +1 when bare, and 0 with the passivant. The stack was built round an H atom at this site, so a larger passivant may have less room than one that was there as the insulator grew. In HSE06 the passivant isn't only a cap, as it also bonds to other atoms: in charge 0, Hf201. Such a charge's energies aren't those of one bond.", "HSE06": 4.49, "HISS": 4.65, "r²SCAN": 4.95}, {"member": "H", "note": "At mid-gap HSE06 has the charge +1 when bare, and 0 with the passivant. At the valence edge the capped site is only metastable, as HSE06 puts it 2.94 eV over the bare defect and a separate proton. The energies given are the capped site's, and no form with the H as a proton beside the bare defect is counted.", "HSE06": 2.21, "HISS": 2.27, "r²SCAN": 2.53}, {"member": "NH₂", "note": "At mid-gap HSE06 has the charge +1 when bare, and 0 with the passivant. The stack was built round an H atom at this site, so a larger passivant may have less room than one that was there as the insulator grew. In HSE06 the passivant isn't only a cap, as it also bonds to other atoms: in charge +2, O164; in charge 0, Hf201. Such a charge's energies aren't those of one bond.", "HSE06": 2.91, "HISS": 3.07, "r²SCAN": 3.25}, {"member": "OH", "note": "At mid-gap HSE06 has the charge +1 when bare, and 0 with the passivant. The stack was built round an H atom at this site, so a larger passivant may have less room than one that was there as the insulator grew. In HSE06 the passivant isn't only a cap, as it also bonds to other atoms: in charge 0, Hf201. Such a charge's energies aren't those of one bond.", "HSE06": 3.52, "HISS": 3.68, "r²SCAN": 3.93}, {"member": "SH", "note": "At mid-gap HSE06 has the charge +1 when bare, and 0 with the passivant. The stack was built round an H atom at this site, so a larger passivant may have less room than one that was there as the insulator grew. In HSE06 the passivant isn't only a cap, as it also bonds to other atoms: in charge +2, O164; in charge 0, Hf201. Such a charge's energies aren't those of one bond.", "HSE06": 2.05, "HISS": 2.21, "r²SCAN": 2.5}], "agreement": {"margin": 0.05, "all methods": {"on_each_member's_sign": {"agree": 5, "disagree": 0}, "on_each_pair's_order": {"agree": 9, "disagree": 0, "too_close_to_tell": 1}}, "HISS against HSE06": {"on_each_member's_sign": {"agree": 5, "disagree": 0}, "on_each_pair's_order": {"agree": 10, "disagree": 0}, "mean_difference": 0.14, "mean_absolute_difference_as_percent_of_the_mean_size": 4.6, "mean_absolute_difference_in_changes_between_members_as_percent_of_their_mean_size": 3.2}, "r²SCAN against HSE06": {"on_each_member's_sign": {"agree": 5, "disagree": 0}, "on_each_pair's_order": {"agree": 9, "disagree": 0, "too_close_to_tell": 1}, "mean_difference": 0.396, "mean_absolute_difference_as_percent_of_the_mean_size": 13.0, "mean_absolute_difference_in_changes_between_members_as_percent_of_their_mean_size": 6.3}}}, {"quantity": "the energy that passivation takes up, in eV, with atoms exchanged with their elements and the Fermi level at mid-gap in GaN", "methods_and_checks": ["Plane-wave PAW DFT, with waves that fade out about a cutoff of 510 eV and end at 561, the one k-point (¼, ¼, ¼) and 0.01 eV of Gaussian smearing. The meta-GGA r²SCAN and the screened hybrid HSE06 each relaxed all the atoms, at a fixed lattice. The learned potential PET-MAD proposed the forms. Each defect is in its lowest held charge, and a group such as OH is whole unless a note says otherwise. A layer's band edges are calculated apart, in the same functional on a k-mesh, and lined up by the potential at its inner atoms. They are the bulk material's, and lack a thin layer's confinement, though a monolayer's are those of the lone sheet. A crystal's have r²SCAN's shift from spin–orbit coupling, which nothing else has, and a glass's lie in the tails of its bands. Against 10 measured activation energies of H₂'s reaction with dangling bonds and of the H's loss, with zero-point terms, HSE06 was 0.35 eV off on average (16% of their size). That missed our marks, but beat predicting no change between like cases. The others' mean misses were: HISS 0.36 eV (17%), r²SCAN 0.39 eV (18%). At the Si and Ge of a channel, its barriers counted from H₂ in the gas were on average 0.33 eV too low (21%), and its energies to free an H atom 0.48 eV too high (18%). Some of the measured barriers count from H₂ dissolved in the oxide, which could move that first error by 0.1 eV (6%) either way. Those are all in Si, SiGe, SiC or SiO₂, and no other material's, passivant's or step's energy was checked. r²SCAN's anharmonic X–H stretches were on average 2.6% from 12 measured ones, some of them on free surfaces. That failed our check, as it did no better between like cases than predicting no change. Against 10 measured levels of dangling bonds at Si and SiC under SiO₂, HSE06 was 0.58 eV off on average (28% of the gap). That failed our check, as it did no better between like cases than predicting no change. On Si its +1/0 levels were on average 0.31 eV too low (28%), and its 0/−1 levels 0.13 eV too high (12%). On SiC those of a C adatom over a second-layer C, which may not be the measured centre, were 2.01 eV too high (62%). On the hollow site, which was tried afterwards, its +1/0 level was 0.43 eV too low (13%), and its 0/−1 level 0.92 eV too high (28%). Against 46 measured levels of main-group defects in bulk crystals, placed in the middle of such stacks' channels, HSE06 gave a value for 43, and was 0.13 eV off on average (7% of the gap). That missed our marks, but beat predicting no change between like cases. Against 24 measured levels of transition metals placed likewise, HSE06 was 0.18 eV off on average (13% of the gap). That passed our check. Against 9 measured levels in insulators, which are less surely assigned, HSE06 gave a value for 7, and was 0.54 eV off on average (8% of the insulator's calculated gap), mostly too low. That missed our marks, but beat predicting no change between like cases. Against 36 measured valence offsets at insulators, HSE06 was 0.73 eV off on average (36% of their size), mostly too low. That missed our marks, but beat predicting no change between like cases. HSE06's isotropic hyperfine couplings were a median of 22% from 9 measured ones. That missed our marks, but beat predicting no change between like cases. For HfO₂ on GaN(0001), the HSE06 barrier for holes from GaN into amorphous HfO₂, at its (0001) face, is 0.45 eV (75%) over the median of 5 laboratories' measurements, which span 1.1 eV. For HfO₂ on GaN(0001), the HSE06 barrier for holes from GaN into amorphous HfO₂, at its (000-1) face, is 0.71 eV (51%) under one laboratory's measurement."], "members": [{"member": "F", "note": "At mid-gap HSE06 has the charge +1 when bare, and 0 with the passivant. The stack was built round an H atom at this site, so a larger passivant may have less room than one that was there as the insulator grew. In HSE06 the passivant isn't only a cap, as it also bonds to other atoms: in charge 0, Hf201. Such a charge's energies aren't those of one bond.", "HSE06": -3.72, "HISS": -4.0, "r²SCAN": -4.09}, {"member": "Ge in place of the Ga", "note": "At mid-gap HSE06 has the charge +1 when bare, and +1 with the passivant.", "HSE06": 1.2, "HISS": 1.35, "r²SCAN": 1.03}, {"member": "H", "note": "At mid-gap HSE06 has the charge +1 when bare, and 0 with the passivant. At the valence edge the capped site is only metastable, as HSE06 puts it 2.94 eV over the bare defect and a separate proton. The energies given are the capped site's, and no form with the H as a proton beside the bare defect is counted.", "HSE06": 0.06, "HISS": 0.0, "r²SCAN": -0.2}, {"member": "Mg in place of the Ga", "note": "At mid-gap HSE06 has the charge +1 when bare, and 0 with the passivant.", "HSE06": -0.54, "HISS": -0.65, "r²SCAN": -0.83}, {"member": "NH₂", "note": "At mid-gap HSE06 has the charge +1 when bare, and 0 with the passivant. The stack was built round an H atom at this site, so a larger passivant may have less room than one that was there as the insulator grew. In HSE06 the passivant isn't only a cap, as it also bonds to other atoms: in charge +2, O164; in charge 0, Hf201. Such a charge's energies aren't those of one bond.", "HSE06": -1.43, "HISS": -1.72, "r²SCAN": -1.76}, {"member": "OH", "note": "At mid-gap HSE06 has the charge +1 when bare, and 0 with the passivant. The stack was built round an H atom at this site, so a larger passivant may have less room than one that was there as the insulator grew. In HSE06 the passivant isn't only a cap, as it also bonds to other atoms: in charge 0, Hf201. Such a charge's energies aren't those of one bond.", "HSE06": -3.13, "HISS": -3.45, "r²SCAN": -3.48}, {"member": "SH", "note": "At mid-gap HSE06 has the charge +1 when bare, and 0 with the passivant. The stack was built round an H atom at this site, so a larger passivant may have less room than one that was there as the insulator grew. In HSE06 the passivant isn't only a cap, as it also bonds to other atoms: in charge +2, O164; in charge 0, Hf201. Such a charge's energies aren't those of one bond.", "HSE06": -0.7, "HISS": -0.98, "r²SCAN": -1.06}, {"member": "Si in place of the Ga", "note": "At mid-gap HSE06 has the charge +1 when bare, and +2 with the passivant.", "HSE06": -0.42, "HISS": -0.35, "r²SCAN": -0.29}], "agreement": {"margin": 0.05, "all methods": {"on_each_member's_sign": {"agree": 7, "disagree": 1}, "on_each_pair's_order": {"agree": 28, "disagree": 0}}, "HISS against HSE06": {"on_each_member's_sign": {"agree": 7, "disagree": 0, "too_close_to_tell": 1}, "on_each_pair's_order": {"agree": 28, "disagree": 0}, "mean_difference": -0.14, "mean_absolute_difference_as_percent_of_the_mean_size": 13.9, "mean_absolute_difference_in_changes_between_members_as_percent_of_their_mean_size": 11.0}, "r²SCAN against HSE06": {"on_each_member's_sign": {"agree": 7, "disagree": 1}, "on_each_pair's_order": {"agree": 28, "disagree": 0}, "mean_difference": -0.25, "mean_absolute_difference_as_percent_of_the_mean_size": 20.2, "mean_absolute_difference_in_changes_between_members_as_percent_of_their_mean_size": 8.9}}}, {"quantity": "the level +2/+1 with the passivant, in eV over the valence edge of GaN", "methods_and_checks": ["Plane-wave PAW DFT, with waves that fade out about a cutoff of 510 eV and end at 561, the one k-point (¼, ¼, ¼) and 0.01 eV of Gaussian smearing. The meta-GGA r²SCAN and the screened hybrid HSE06 each relaxed all the atoms, at a fixed lattice. The learned potential PET-MAD proposed the forms. Each defect is in its lowest held charge, and a group such as OH is whole unless a note says otherwise. A layer's band edges are calculated apart, in the same functional on a k-mesh, and lined up by the potential at its inner atoms. They are the bulk material's, and lack a thin layer's confinement, though a monolayer's are those of the lone sheet. A crystal's have r²SCAN's shift from spin–orbit coupling, which nothing else has, and a glass's lie in the tails of its bands. Against 10 measured activation energies of H₂'s reaction with dangling bonds and of the H's loss, with zero-point terms, HSE06 was 0.35 eV off on average (16% of their size). That missed our marks, but beat predicting no change between like cases. The others' mean misses were: HISS 0.36 eV (17%), r²SCAN 0.39 eV (18%). At the Si and Ge of a channel, its barriers counted from H₂ in the gas were on average 0.33 eV too low (21%), and its energies to free an H atom 0.48 eV too high (18%). Some of the measured barriers count from H₂ dissolved in the oxide, which could move that first error by 0.1 eV (6%) either way. Those are all in Si, SiGe, SiC or SiO₂, and no other material's, passivant's or step's energy was checked. r²SCAN's anharmonic X–H stretches were on average 2.6% from 12 measured ones, some of them on free surfaces. That failed our check, as it did no better between like cases than predicting no change. Against 10 measured levels of dangling bonds at Si and SiC under SiO₂, HSE06 was 0.58 eV off on average (28% of the gap). That failed our check, as it did no better between like cases than predicting no change. On Si its +1/0 levels were on average 0.31 eV too low (28%), and its 0/−1 levels 0.13 eV too high (12%). On SiC those of a C adatom over a second-layer C, which may not be the measured centre, were 2.01 eV too high (62%). On the hollow site, which was tried afterwards, its +1/0 level was 0.43 eV too low (13%), and its 0/−1 level 0.92 eV too high (28%). Against 46 measured levels of main-group defects in bulk crystals, placed in the middle of such stacks' channels, HSE06 gave a value for 43, and was 0.13 eV off on average (7% of the gap). That missed our marks, but beat predicting no change between like cases. Against 24 measured levels of transition metals placed likewise, HSE06 was 0.18 eV off on average (13% of the gap). That passed our check. Against 9 measured levels in insulators, which are less surely assigned, HSE06 gave a value for 7, and was 0.54 eV off on average (8% of the insulator's calculated gap), mostly too low. That missed our marks, but beat predicting no change between like cases. Against 36 measured valence offsets at insulators, HSE06 was 0.73 eV off on average (36% of their size), mostly too low. That missed our marks, but beat predicting no change between like cases. HSE06's isotropic hyperfine couplings were a median of 22% from 9 measured ones. That missed our marks, but beat predicting no change between like cases. For HfO₂ on GaN(0001), the HSE06 barrier for holes from GaN into amorphous HfO₂, at its (0001) face, is 0.45 eV (75%) over the median of 5 laboratories' measurements, which span 1.1 eV. For HfO₂ on GaN(0001), the HSE06 barrier for holes from GaN into amorphous HfO₂, at its (000-1) face, is 0.71 eV (51%) under one laboratory's measurement."], "members": [{"member": "Ge in place of the Ga", "HSE06": 1.27, "HISS": 1.67, "TASK": 0.71, "r²SCAN": 0.61}, {"member": "NH₂", "note": "In HSE06 these two charges are never the lowest together. The stack was built round an H atom at this site, so a larger passivant may have less room than one that was there as the insulator grew. In HSE06 the passivant isn't only a cap, as it also bonds to other atoms: in charge +2, O164; in charge 0, Hf201. Such a charge's energies aren't those of one bond.", "HSE06": 1.47, "HISS": 1.81, "TASK": 0.41}, {"member": "SH", "note": "In HSE06 these two charges are never the lowest together. The stack was built round an H atom at this site, so a larger passivant may have less room than one that was there as the insulator grew. In HSE06 the passivant isn't only a cap, as it also bonds to other atoms: in charge +2, O164; in charge 0, Hf201. Such a charge's energies aren't those of one bond.", "HSE06": 1.62, "HISS": 2.06, "TASK": 0.88}, {"member": "Si in place of the Ga", "HSE06": 1.99, "HISS": 2.39, "TASK": 1.56, "r²SCAN": 1.32}], "agreement": {"margin": 0.05, "HISS against HSE06": {"on_each_member's_sign": {"agree": 4, "disagree": 0}, "on_each_pair's_order": {"agree": 6, "disagree": 0}, "mean_difference": 0.395, "mean_absolute_difference_as_percent_of_the_mean_size": 24.9, "mean_absolute_difference_in_changes_between_members_as_percent_of_their_mean_size": 13.0}, "TASK against HSE06": {"on_each_member's_sign": {"agree": 4, "disagree": 0}, "on_each_pair's_order": {"agree": 5, "disagree": 1}, "mean_difference": -0.698, "mean_absolute_difference_as_percent_of_the_mean_size": 43.9, "mean_absolute_difference_in_changes_between_members_as_percent_of_their_mean_size": 89.6}, "r²SCAN against HSE06": {"on_each_member's_sign": {"agree": 2, "disagree": 0}, "on_each_pair's_order": {"agree": 1, "disagree": 0}, "mean_difference": -0.665, "mean_absolute_difference_as_percent_of_the_mean_size": 40.8, "mean_absolute_difference_in_changes_between_members_as_percent_of_their_mean_size": 1.4}}}, {"quantity": "the level +1/0 with the passivant, in eV over the valence edge of GaN", "methods_and_checks": ["Plane-wave PAW DFT, with waves that fade out about a cutoff of 510 eV and end at 561, the one k-point (¼, ¼, ¼) and 0.01 eV of Gaussian smearing. The meta-GGA r²SCAN and the screened hybrid HSE06 each relaxed all the atoms, at a fixed lattice. The learned potential PET-MAD proposed the forms. Each defect is in its lowest held charge, and a group such as OH is whole unless a note says otherwise. A layer's band edges are calculated apart, in the same functional on a k-mesh, and lined up by the potential at its inner atoms. They are the bulk material's, and lack a thin layer's confinement, though a monolayer's are those of the lone sheet. A crystal's have r²SCAN's shift from spin–orbit coupling, which nothing else has, and a glass's lie in the tails of its bands. Against 10 measured activation energies of H₂'s reaction with dangling bonds and of the H's loss, with zero-point terms, HSE06 was 0.35 eV off on average (16% of their size). That missed our marks, but beat predicting no change between like cases. The others' mean misses were: HISS 0.36 eV (17%), r²SCAN 0.39 eV (18%). At the Si and Ge of a channel, its barriers counted from H₂ in the gas were on average 0.33 eV too low (21%), and its energies to free an H atom 0.48 eV too high (18%). Some of the measured barriers count from H₂ dissolved in the oxide, which could move that first error by 0.1 eV (6%) either way. Those are all in Si, SiGe, SiC or SiO₂, and no other material's, passivant's or step's energy was checked. r²SCAN's anharmonic X–H stretches were on average 2.6% from 12 measured ones, some of them on free surfaces. That failed our check, as it did no better between like cases than predicting no change. Against 10 measured levels of dangling bonds at Si and SiC under SiO₂, HSE06 was 0.58 eV off on average (28% of the gap). That failed our check, as it did no better between like cases than predicting no change. On Si its +1/0 levels were on average 0.31 eV too low (28%), and its 0/−1 levels 0.13 eV too high (12%). On SiC those of a C adatom over a second-layer C, which may not be the measured centre, were 2.01 eV too high (62%). On the hollow site, which was tried afterwards, its +1/0 level was 0.43 eV too low (13%), and its 0/−1 level 0.92 eV too high (28%). Against 46 measured levels of main-group defects in bulk crystals, placed in the middle of such stacks' channels, HSE06 gave a value for 43, and was 0.13 eV off on average (7% of the gap). That missed our marks, but beat predicting no change between like cases. Against 24 measured levels of transition metals placed likewise, HSE06 was 0.18 eV off on average (13% of the gap). That passed our check. Against 9 measured levels in insulators, which are less surely assigned, HSE06 gave a value for 7, and was 0.54 eV off on average (8% of the insulator's calculated gap), mostly too low. That missed our marks, but beat predicting no change between like cases. Against 36 measured valence offsets at insulators, HSE06 was 0.73 eV off on average (36% of their size), mostly too low. That missed our marks, but beat predicting no change between like cases. HSE06's isotropic hyperfine couplings were a median of 22% from 9 measured ones. That missed our marks, but beat predicting no change between like cases. For HfO₂ on GaN(0001), the HSE06 barrier for holes from GaN into amorphous HfO₂, at its (0001) face, is 0.45 eV (75%) over the median of 5 laboratories' measurements, which span 1.1 eV. For HfO₂ on GaN(0001), the HSE06 barrier for holes from GaN into amorphous HfO₂, at its (000-1) face, is 0.71 eV (51%) under one laboratory's measurement."], "members": [{"member": "Ge in place of the Ga", "HSE06": 1.68, "HISS": 2.15, "TASK": 1.19, "r²SCAN": 1.09}, {"member": "NH₂", "note": "In HSE06 these two charges are never the lowest together. The stack was built round an H atom at this site, so a larger passivant may have less room than one that was there as the insulator grew. In HSE06 the passivant isn't only a cap, as it also bonds to other atoms: in charge +2, O164; in charge 0, Hf201. Such a charge's energies aren't those of one bond.", "HSE06": 0.15, "HISS": 0.47, "TASK": -0.37, "r²SCAN": -0.27}, {"member": "SH", "note": "In HSE06 these two charges are never the lowest together. The stack was built round an H atom at this site, so a larger passivant may have less room than one that was there as the insulator grew. In HSE06 the passivant isn't only a cap, as it also bonds to other atoms: in charge +2, O164; in charge 0, Hf201. Such a charge's energies aren't those of one bond.", "HSE06": 0.37, "HISS": 0.62, "TASK": -0.27}, {"member": "Si in place of the Ga", "HSE06": 2.67, "HISS": 3.23, "TASK": 2.45, "r²SCAN": 2.14}], "agreement": {"margin": 0.05, "HISS against HSE06": {"on_each_member's_sign": {"agree": 4, "disagree": 0}, "on_each_pair's_order": {"agree": 6, "disagree": 0}, "mean_difference": 0.4, "mean_absolute_difference_as_percent_of_the_mean_size": 32.9, "mean_absolute_difference_in_changes_between_members_as_percent_of_their_mean_size": 12.2}, "TASK against HSE06": {"on_each_member's_sign": {"agree": 2, "disagree": 2}, "on_each_pair's_order": {"agree": 6, "disagree": 0}, "mean_difference": -0.467, "mean_absolute_difference_as_percent_of_the_mean_size": 38.4, "mean_absolute_difference_in_changes_between_members_as_percent_of_their_mean_size": 14.5}, "r²SCAN against HSE06": {"on_each_member's_sign": {"agree": 2, "disagree": 1}, "on_each_pair's_order": {"agree": 3, "disagree": 0}, "mean_difference": -0.513, "mean_absolute_difference_as_percent_of_the_mean_size": 34.2, "mean_absolute_difference_in_changes_between_members_as_percent_of_their_mean_size": 6.7}}}, {"quantity": "the level +2/0 with the passivant, in eV over the valence edge of GaN", "methods_and_checks": ["Plane-wave PAW DFT, with waves that fade out about a cutoff of 510 eV and end at 561, the one k-point (¼, ¼, ¼) and 0.01 eV of Gaussian smearing. The meta-GGA r²SCAN and the screened hybrid HSE06 each relaxed all the atoms, at a fixed lattice. The learned potential PET-MAD proposed the forms. Each defect is in its lowest held charge, and a group such as OH is whole unless a note says otherwise. A layer's band edges are calculated apart, in the same functional on a k-mesh, and lined up by the potential at its inner atoms. They are the bulk material's, and lack a thin layer's confinement, though a monolayer's are those of the lone sheet. A crystal's have r²SCAN's shift from spin–orbit coupling, which nothing else has, and a glass's lie in the tails of its bands. Against 10 measured activation energies of H₂'s reaction with dangling bonds and of the H's loss, with zero-point terms, HSE06 was 0.35 eV off on average (16% of their size). That missed our marks, but beat predicting no change between like cases. The others' mean misses were: HISS 0.36 eV (17%), r²SCAN 0.39 eV (18%). At the Si and Ge of a channel, its barriers counted from H₂ in the gas were on average 0.33 eV too low (21%), and its energies to free an H atom 0.48 eV too high (18%). Some of the measured barriers count from H₂ dissolved in the oxide, which could move that first error by 0.1 eV (6%) either way. Those are all in Si, SiGe, SiC or SiO₂, and no other material's, passivant's or step's energy was checked. r²SCAN's anharmonic X–H stretches were on average 2.6% from 12 measured ones, some of them on free surfaces. That failed our check, as it did no better between like cases than predicting no change. Against 10 measured levels of dangling bonds at Si and SiC under SiO₂, HSE06 was 0.58 eV off on average (28% of the gap). That failed our check, as it did no better between like cases than predicting no change. On Si its +1/0 levels were on average 0.31 eV too low (28%), and its 0/−1 levels 0.13 eV too high (12%). On SiC those of a C adatom over a second-layer C, which may not be the measured centre, were 2.01 eV too high (62%). On the hollow site, which was tried afterwards, its +1/0 level was 0.43 eV too low (13%), and its 0/−1 level 0.92 eV too high (28%). Against 46 measured levels of main-group defects in bulk crystals, placed in the middle of such stacks' channels, HSE06 gave a value for 43, and was 0.13 eV off on average (7% of the gap). That missed our marks, but beat predicting no change between like cases. Against 24 measured levels of transition metals placed likewise, HSE06 was 0.18 eV off on average (13% of the gap). That passed our check. Against 9 measured levels in insulators, which are less surely assigned, HSE06 gave a value for 7, and was 0.54 eV off on average (8% of the insulator's calculated gap), mostly too low. That missed our marks, but beat predicting no change between like cases. Against 36 measured valence offsets at insulators, HSE06 was 0.73 eV off on average (36% of their size), mostly too low. That missed our marks, but beat predicting no change between like cases. HSE06's isotropic hyperfine couplings were a median of 22% from 9 measured ones. That missed our marks, but beat predicting no change between like cases. For HfO₂ on GaN(0001), the HSE06 barrier for holes from GaN into amorphous HfO₂, at its (0001) face, is 0.45 eV (75%) over the median of 5 laboratories' measurements, which span 1.1 eV. For HfO₂ on GaN(0001), the HSE06 barrier for holes from GaN into amorphous HfO₂, at its (000-1) face, is 0.71 eV (51%) under one laboratory's measurement."], "members": [{"member": "NH₂", "note": "The stack was built round an H atom at this site, so a larger passivant may have less room than one that was there as the insulator grew. In HSE06 the passivant isn't only a cap, as it also bonds to other atoms: in charge +2, O164; in charge 0, Hf201. Such a charge's energies aren't those of one bond.", "HSE06": 0.81, "HISS": 1.14, "TASK": 0.02}, {"member": "SH", "note": "The stack was built round an H atom at this site, so a larger passivant may have less room than one that was there as the insulator grew. In HSE06 the passivant isn't only a cap, as it also bonds to other atoms: in charge +2, O164; in charge 0, Hf201. Such a charge's energies aren't those of one bond.", "HSE06": 1.0, "HISS": 1.34, "TASK": 0.3}], "agreement": {"margin": 0.05, "HISS against HSE06": {"on_each_member's_sign": {"agree": 2, "disagree": 0}, "on_each_pair's_order": {"agree": 1, "disagree": 0}, "mean_difference": 0.335, "mean_absolute_difference_as_percent_of_the_mean_size": 37.0, "mean_absolute_difference_in_changes_between_members_as_percent_of_their_mean_size": 5.3}, "TASK against HSE06": {"on_each_member's_sign": {"agree": 1, "disagree": 0, "too_close_to_tell": 1}, "on_each_pair's_order": {"agree": 1, "disagree": 0}, "mean_difference": -0.745, "mean_absolute_difference_as_percent_of_the_mean_size": 82.3, "mean_absolute_difference_in_changes_between_members_as_percent_of_their_mean_size": 47.4}}}]}